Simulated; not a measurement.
{"formula": "CsSrPdF6", "space_group": "Imma", "property": "relaxed structure and formation energy", "method": {"name": "r²SCAN", "program": "dft", "known_error": "On oxides and halides in our tests, it missed measured formation enthalpies by 0.07 eV per atom and volumes by 1% on average. Its competing phases and elements may have used any of our builds. Put on one zero, their energies agreed within 0.13 meV per atom in nine of ten, but about one magnetic run in fifty ended in another state."}, "notes": ["A learned potential took the relaxation's first steps, and DFT finished it. No distortion of lower symmetry was looked for, except any that an order of spins or orbitals brings, so the crystal may be unstable against one.", "The hull is built from a list of measured and predicted phases of these elements, in the same method. Most of those were relaxed by a learned potential and then loosely by DFT, which in a few left the potential's cell as it was.", "In our tests the cohesive energies of 22 transition metals missed by 0.4 eV per atom on average, and a compound carries its elements' errors in proportion.", "A label such as F1 counts that element's sites, in the structure's order.", "Our list of phases has no other structure of this formula, so none was compared.", "r²SCAN can choose the wrong magnetic order, or give one to a crystal that really has none."], "caution": "Some of these results are doubtful; see the notes after them.", "structure": {"cell": {"a": 7.958, "b": 8.052, "c": 10.298}, "sites": [["Cs", "4e", 0, 0.25, 0.6545], ["Sr", "4c", 0.25, 0.25, 0.25], ["Pd", "4a", 0, 0, 0], ["F", "4e", 0, 0.25, 0.0754], ["F", "4e", 0, 0.25, 0.3717], ["F", "16j", 0.1745, 0.0249, 0.8672]], "relaxed_in": "r²SCAN", "before_relaxation": {"source": "a calculated one from the Alexandria database", "space_group": "Imma", "cell": {"a": 8.074, "b": 8.287, "c": 10.396}, "sites": [["Cs", "4e", 0, 0.25, 0.6534], ["Sr", "4c", 0.25, 0.25, 0.25], ["Pd", "4a", 0, 0, 0], ["F", "4e", 0, 0.25, 0.0602], ["F", "4e", 0, 0.25, 0.3696], ["F", "16j", 0.1747, 0.0191, 0.8657]]}}, "values": {"formation_energy_eV_per_atom": -2.79, "energy_above_hull_meV_per_atom": 41, "cohesive_energy_eV_per_atom": 4.11, "band_gap_eV": 1.49, "gap_is_direct": false, "least_direct_gap_eV": 1.51, "density_g_per_cm3": 4.44, "volume_Å3_per_atom": 18.33, "magnetic_order": "antiferromagnetic", "kind_of_order_is_decided_in_this_method": true, "net_moment_μB_per_formula_unit": 0.0, "dimensions_of_bonding": 3, "is_polar": false, "nearest_neighbours_Å": {"Pd–F": 1.96, "Sr–F": 2.35, "Cs–F": 2.91}, "neighbours": {"Cs": "9 F (1 at 2.91, 4 at 3.16 and 4 at 3.17 Å)", "Sr": "8 F (2 at 2.35, 4 at 2.59 and 2 at 2.68 Å)", "Pd": "6 F (4 at 1.96 and 2 at 2.16 Å)", "F1": "2 Pd at 2.16 Å (138° apart) and 2 Sr at 2.68 Å", "F2": "2 Sr at 2.35 Å (116° apart) and 1 Cs at 2.91 Å", "F3": "1 Pd at 1.96 Å, 1 Sr at 2.59 Å and 2 Cs at 3.16 and 3.17 Å"}, "shortest_distances_of_other_pairs_Å": {"Sr–Pd": 3.83, "Sr–Sr": 3.98}, "lowest_mixture_of_other_formulas": [{"formula": "Cs2PdF6", "space_group": "Fm-3m", "share_of_atoms": 0.5, "formation_energy_eV_per_atom": -2.358, "structure_is_from": "the Materials Project"}, {"formula": "SrPdF4", "space_group": "I4/mcm", "share_of_atoms": 0.333, "formation_energy_eV_per_atom": -2.837, "structure_is_from": "the Materials Project"}, {"formula": "SrF2", "space_group": "Fm-3m", "share_of_atoms": 0.167, "formation_energy_eV_per_atom": -4.24, "structure_is_from": "the Materials Project"}], "energy_above_that_mixture_meV_per_atom": 41}, "notes_on_the_results": {"notes": ["Through its 8 F, Sr shares edges with 2 Sr and 4 Pd. Through its 6 F, Pd shares edges with 4 Sr, and corners with 2 Pd (Pd–F–Pd 138°). That count leaves out Cs.", "The formation energy is relative to bcc Cs, fcc Sr (ferromagnetic in r²SCAN, unlike the real metal; the moments lower that metal by about 8 meV per Sr atom), fcc Pd (ferromagnetic in r²SCAN, unlike the real metal; the moments lower that metal by about 10 meV per Pd atom) and F₂ molecules.", "The band gap is indirect, from the zone-boundary point k = (0.5, 0.5, 0) to a point near k = (0.42, 0.5, 0.5). The least direct gap lies at a point near k = (0.42, 0.5, 0.5). Here k is in the reciprocal axes of the conventional cell.", "Without a U, the gap in r²SCAN of a compound with moments on an open d shell can be several times too narrow."]}, "run_times": {"relaxation_and_ground_state": ["The learned potential PET-MAD, first guess at the structure, which DFT may not use (18 atoms): 11 s on 4 vCPUs (Intel Xeon).", "r²SCAN single point, 6 runs (18 atoms): from 14 s (4×4×4 k-mesh, spin-polarised, light settings) to 29 s (72 k-points, spin-polarised, light settings) on 4 vCPUs, summing to 1.9 min.", "r²SCAN single point, 11 runs (spin-polarised): from 10 s (18 atoms, 4×4×4 k-mesh, light settings) to 48 s (18 atoms, 288 k-points) on 16 vCPUs (Intel Xeon), summing to 5.0 min.", "r²SCAN relaxation, 5 runs (spin-polarised): from 16 s (18 atoms, 3×3×3 k-mesh, 7 steps) to 44 s (18 atoms, 5×5×5 k-mesh, 6 steps) on 16 vCPUs, summing to 2.8 min.", "r²SCAN single point with band energies, 3 runs (18 atoms, 5×5×5 k-mesh, spin-polarised): from 31 s (bands at 30 k-points) to 53 s (bands at 81 k-points) on 16 vCPUs (Intel Xeon), summing to 2.0 min.", "Together these used 2.7 vCPU-hours."]}}